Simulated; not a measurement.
{"formula": "Tl3HgNp3S8", "space_group": "P-1", "property": "relaxed structure and formation energy", "method": {"name": "r²SCAN+rVV10", "program": "dft", "known_error": "On compounds of Pa to Cm in our tests, with or without rVV10, it missed over 50 measured formation enthalpies by 0.07 to 0.08 eV per atom and 147 volumes by 2.2% on average."}, "notes": ["A learned potential took the relaxation's first steps, and DFT finished it. No distortion of lower symmetry was looked for, except any that an order of spins or orbitals brings, so the crystal may be unstable against one.", "The values with spin–orbit coupling rest on a further run, with no atom moved and the spins started along c. All the others leave it out. With Pa to Cm we haven't tested the coupling's effect on the formation energy against measurement, and it can differ much between functionals and between programs.", "The hull is built from a list of measured and predicted phases of these elements, in the same method. Most of those were relaxed by a learned potential and then loosely by DFT, which in a few left the potential's cell as it was.", "In our tests the cohesive energies of Th to Cm missed by up to 1 eV per atom.", "Without spin–orbit coupling, which lowers free atoms of Tl, Pb, Bi and Po, the cohesive energy is too high.", "A label such as Tl1 counts that element's sites, in the structure's order.", "The crystal's structure is within 0.1 Å of space group C2/m.", "Our list of phases has no other structure of this formula, so none was compared.", "A partly filled 5f shell has several states in r²SCAN, and a calculation can end in one that is up to 0.1 eV per atom above the lowest, with another gap and another ranking of the magnetic orders. An order of the 5f electrons can distort a crystal far more here than it really does: in our tests it strained a cubic one by 3.5%.", "The moments on neptunium are the spins alone, without the orbital moment, which opposes the spin and is usually as large or larger. The real moments on neptunium, and their order, may be quite different, or they may vanish.", "Neptunium has no stable isotope, so this crystal is radioactive.", "With spin–orbit coupling a gap in r²SCAN+rVV10 is usually too narrow, so it needn't be nearer the real one than the gap without.", "r²SCAN+rVV10 can choose the wrong magnetic order, or give one to a crystal that really has none."], "caution": "Some of these results are doubtful; see the notes after them.", "values": {"formation_energy_eV_per_atom": -1.204, "energy_above_hull_meV_per_atom": 90, "cohesive_energy_eV_per_atom": 4.35, "band_gap_eV": 0.14, "gap_is_direct": true, "least_direct_gap_eV": 0.14, "density_g_per_cm3": 7.17, "volume_Å3_per_atom": 27.52, "magnetic_order": "ferromagnetic", "kind_of_order_is_decided_in_this_method": false, "net_moment_μB_per_formula_unit": 10.0, "formation_energy_with_spin_orbit_eV_per_atom": -1.157, "band_gap_with_spin_orbit_eV": 0.0, "dimensions_of_bonding": 3, "is_polar": false, "nearest_neighbours_Å": {"Hg–S": 2.47, "Np–S": 2.65, "Tl–S": 3.16}, "neighbours": {"Tl1 and Tl2": "6 S at 3.16 to 3.30 Å [TlS₆ octahedron, angles 75 to 105°]", "Tl3": "6 S (2 at 3.18, 2 at 3.19 and 2 at 3.22 Å) [TlS₆ octahedron, angles 75 to 105°]", "Hg": "6 S (2 at 2.47, 2 at 3.04 and 2 at 3.07 Å, the nearest two 180° apart)", "Np1 and Np3": "6 S at 2.65 to 2.77 Å [NpS₆ octahedron, angles 84 to 96°]", "Np2": "6 S (2 at 2.72, 2 at 2.80 and 2 at 2.84 Å) [NpS₆ octahedron, angles 82 to 98°]", "S1": "1 Hg at 2.47 Å, 2 Np at 2.77 and 2.84 Å and 2 Tl at 3.22 and 3.25 Å", "S2 and S4": "2 Np at 2.65 to 2.72 Å (95° apart), 1 Hg at 3.04 to 3.07 Å and 2 Tl at 3.19 to 3.30 Å", "S3": "3 Np (1 at 2.74, 1 at 2.76 and 1 at 2.80 Å) and 3 Tl (1 at 3.16, 1 at 3.18 and 1 at 3.24 Å)"}, "shortest_distances_of_other_pairs_Å": {"Tl–Tl": 3.95, "Hg–Np": 3.95, "Np–Np": 3.95}, "lowest_mixture_of_other_formulas": [{"formula": "Tl4NpS4", "space_group": "C2/m", "share_of_atoms": 0.45, "formation_energy_eV_per_atom": -0.96, "structure_is_from": "Alexandria"}, {"formula": "Np3S5", "space_group": "Pnma", "share_of_atoms": 0.367, "formation_energy_eV_per_atom": -2.07, "structure_is_from": "the Materials Project"}, {"formula": "HgS", "space_group": "P3_221", "share_of_atoms": 0.133, "formation_energy_eV_per_atom": -0.242, "structure_is_from": "the Materials Project"}, {"formula": "NpS3", "space_group": "P2_1/m", "share_of_atoms": 0.05, "formation_energy_eV_per_atom": -1.421, "structure_is_by_analogy": true}], "energy_above_that_mixture_meV_per_atom": 90}, "structure": {"cell": {"a": 7.906, "b": 7.935, "c": 8.514, "alpha": 64.48, "beta": 64.69, "gamma": 63.56}, "sites": [["Tl", "1a", 0, 0, 0], ["Tl", "1c", 0, 0.5, 0], ["Tl", "1d", 0.5, 0, 0], ["Hg", "1b", 0, 0, 0.5], ["Np", "1f", 0.5, 0, 0.5], ["Np", "1g", 0, 0.5, 0.5], ["Np", "1h", 0.5, 0.5, 0.5], ["S", "2i", 0.2167, 0.2081, 0.3157], ["S", "2i", 0.2617, 0.7024, 0.2882], ["S", "2i", 0.269, 0.2607, 0.7028], ["S", "2i", 0.3051, 0.7443, 0.7131]], "relaxed_in": "r²SCAN+rVV10", "before_relaxation": {"source": "a calculated one from the Alexandria database", "space_group": "C2/m", "cell": {"a": 13.935, "b": 7.939, "c": 8.851, "beta": 121.78}, "sites": [["Tl", "2a", 0, 0, 0], ["Tl", "4e", 0.25, 0.25, 0], ["Hg", "2c", 0, 0, 0.5], ["Np", "2d", 0, 0.5, 0.5], ["Np", "4f", 0.25, 0.25, 0.5], ["S", "4i", 0.2464, 0, 0.7017], ["S", "4i", 0.269, 0, 0.3051], ["S", "8j", 0.021, 0.2565, 0.3045]]}}, "notes_on_the_results": {"notes": ["The crystal's relaxation began in space group C2/m with 15 atoms in the primitive cell, and didn't keep that symmetry.", "Through its 6 S, each Tl shares edges with 4 Tl, 2 Hg and 4 Np, and corners with 6 Np. Through its 6 S, Hg shares edges with 6 Tl and 6 Np. Through its 6 S, each Np shares edges with 4 Tl, 2 Hg and 4 Np, and corners with 6 Tl.", "The formation energy is relative to hcp Tl, solid Hg, α-Np and orthorhombic S₈.", "The magnetic order is undecided, since an order that lay near or below parallel spins in rougher runs has no final run on this structure.", "The band gap is direct, at the zone-boundary point k = (0, 0.5, 0). Both edges of the gap belong to the majority spin. r²SCAN puts the filled 5f levels of neptunium too high and the empty ones too low, so the real gap may be much wider than r²SCAN's. Here k is in the reciprocal axes of the conventional cell.", "With spin–orbit coupling any gap is at most 0.04 eV."]}, "run_times": {"relaxation_and_ground_state": ["The learned potential PET-OMat, first guess at the structure, which DFT may not use (15 atoms): 6 s on 4 vCPUs (AMD EPYC).", "r²SCAN+rVV10 single point (15 atoms, 3×3×3 k-mesh, spin-polarised): 13 min on 4 vCPUs (Intel Xeon).", "r²SCAN+rVV10 single point, 15 runs (spin-polarised): from 89 s (15 atoms, 96 k-points, light settings) to 52 min (30 atoms, 48 k-points, light settings) on 16 vCPUs (Intel Xeon), summing to 2.9 h.", "r²SCAN+rVV10 single point, 5 runs (spin-polarised): from 7.4 min (15 atoms, 240 k-points) to 42 min (30 atoms, 126 k-points) on 32 vCPUs, summing to 1.9 h.", "r²SCAN+rVV10 relaxation, 2 runs (spin-polarised): 17 min (15 atoms, 120 k-points, 13 steps) and 21 min (30 atoms, 60 k-points, 2 steps) on 16 vCPUs (Intel Xeon).", "r²SCAN+rVV10 relaxation, 15 runs (spin-polarised): from 14 min (30 atoms, 24 k-points, 4 steps) to 2.1 h (30 atoms, 64 k-points, 18 steps) on 32 vCPUs, summing to 10 h.", "r²SCAN+rVV10 relaxation, with its SCF unconverged, 11 runs (spin-polarised): from 5.5 min (30 atoms, 24 k-points) to 25 min (15 atoms, 240 k-points, 4 steps) on 16 vCPUs (Intel Xeon), summing to 2.1 h.", "r²SCAN+rVV10 relaxation, stopped by an error (30 atoms, 60 k-points, spin-polarised): 15 min on 16 vCPUs (Intel Xeon).", "r²SCAN+rVV10 single point, with its SCF unconverged, 2 runs (30 atoms, spin-polarised): 11 min (60 k-points) and 22 min (126 k-points) on 16 vCPUs (Intel Xeon).", "r²SCAN+rVV10 single point with band energies, 3 runs (15 atoms, spin-polarised): from 4.5 min (36 k-points, bands at 15 k-points) to 16 min (120 k-points, bands at 199 k-points) on 16 vCPUs, summing to 29 min.", "r²SCAN+rVV10+SOC single point with band energies (15 atoms, 36 k-points, bands at 15 k-points): 16 min on 16 vCPUs (AMD EPYC).", "Together these used 507 vCPU-hours."]}}